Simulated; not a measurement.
{"formula": "NbTe2", "space_group": "P-3m1", "property": "phonon-limited electrical resistivity", "method": {"name": "An attempt at harmonic phonons and their coupling to the electrons by linear response in r²SCAN, without spin–orbit coupling", "program": "dft", "known_error": "In our tests, several metals that have been made had an imaginary phonon in PBEsol, and of the 48 that didn't, three had one in r²SCAN."}, "notes": ["The run wasn't on the structure given, but on the one to which it relaxes again in r²SCAN without dispersion forces or moments.", "The remaining notes are on the crystal's structure and ground state.", "A real form can lie above another if it is made at high pressure or temperature. DFT can also misrank two forms, as r²SCAN puts rutile above anatase, and hcp Co above bcc."], "caution": "The crystal's structure or ground state is in some doubt; see the notes after the results.", "values": {"resistivity_300K_microohm_cm": null}, "structure": {"cell": {"a": 3.696, "c": 6.895}, "sites": [["Nb", "1a", 0, 0, 0], ["Te", "2d", "1/3", "2/3", 0.263]], "relaxed_in": "r²SCAN+rVV10", "starting_structure": "a calculated one from the Materials Project"}, "ground_state": {"method": "r²SCAN+rVV10", "program": "dft", "energy_above_hull_meV_per_atom": 33, "magnetic_order": "antiferromagnetic", "kind_of_order_is_decided_in_this_method": false}, "notes_on_the_results": {"notes": ["No value is given. The ground state has moments, which a run in PBEsol didn't keep, and this calculation is of the crystal without them.", "In r²SCAN it has an imaginary harmonic phonon, of 3.5i meV at q = (0.33, 0, 0) in the reciprocal axes of the cell that is given. The crystal may distort, or be held by its atoms' own motion, or the functional may be wrong. A mode this small can also come from too few k-points. In that phonon, Nb has 69% of the atoms' mean square displacement and Te 31%. That displacement is 75% in the plane of a and b and 25% along c. Of the mean square motion between Nb and its nearest neighbours (Te), 7% is along the bonds and the rest across them.", "The remaining notes are on the crystal's structure and ground state.", "The crystal lies 33 meV per atom above another structure of this formula, a measured one (COD 2310357) in space group C2/m.", "The magnetic order is undecided, since the lowest states are too close to rank with confidence. Only some starts reach its moments, and DFT often gives such a metal moments that the real one lacks, so this one's may not be real."]}, "run_times": {"this_property": ["r²SCAN single point (3 atoms, 144 k-points): 5 s on 4 vCPUs (Intel Xeon).", "r²SCAN relaxation (3 atoms, 576 k-points, 6 steps): 16 s on 4 vCPUs (Intel Xeon).", "r²SCAN relaxation (3 atoms, 3,087 k-points, 5 steps): 7 s on 16 vCPUs (AMD EPYC).", "r²SCAN DFPT electron–phonon coupling with its ground state, Boltzmann resistivity and Eliashberg equations, stopped early after an imaginary phonon (3 atoms, 486 k-points, 18-point q-mesh): 28 s on 16 vCPUs (AMD EPYC).", "Together these used 11 vCPU-minutes."]}}